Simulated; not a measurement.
{"step": "Al(Me-amd)(C2H5)* → Al(Me-amd)* + C2H5*", "abbreviations": {"Me-amd": "N,N'-dimethylacetamidinate, C4H9N2"}, "face": "RuAl(110)", "about": "Part of a network of reactions for the thermal atomic layer deposition of RuAl on itself. The slab was cut from the crystal at rev-vdW-DF2's lattice (a = 2.993 Å), and is 6.3 Å thick, with its lowest 50% of atoms held and Al and Ru outermost. In rev-vdW-DF2 its surface energy is 42% above that of the lowest face that was tried, (100), at chemical potentials midway between those of the film's equilibria with its two neighbouring solids. In rev-vdW-DF2's tests of this slab with Cl, CO and an adatom, a finer k-mesh than the energies' moved an energy of adsorption by up to 0.007 eV (0.4%), a wider cell (where the site was the same) by 0.01 eV (0.6%), and more held layers by 0.05 eV (2.7%), where the percentages are of those energies' mean size. The clean slab has no moment in rev-vdW-DF2, but r²SCAN+rVV10 has a magnetic state that is 1 meV an atom lower, which isn't used.", "method": "Plane-wave PAW DFT in our DFT code. rev-vdW-DF2 made the structures and vibrations, from starts that learned potentials proposed, and r²SCAN+rVV10, optB88-vdW and RPBE are single points on those structures. optB88-vdW is close kin to rev-vdW-DF2, so their agreement shows little, and RPBE has no dispersion, so it binds large fragments too weakly. A star marks what is adsorbed. Each fragment is alone in its cell on a clean face, where a film that grows is crowded and rough. Energies are electronic, with no zero-point energy unless they say so. The slab is Al32Ru32, with its lowest 32 atoms held, in a cell of 1.01 nm² by 25 Å, with a dipole correction. Its k-mesh is 2×2 shifted for structures and 3×3 for energies, which are extrapolated from a Gaussian smearing of 0.2 eV. Each energy had a search for lower electronic states. rev-vdW-DF2's also tested for a magnet, and the other methods have spin only where it found one. Wavenumbers are with the slab held still, so by the reduced mass the stretch of a bond to one of its atoms is too low, by up to about half where that atom is much the lighter. Reactants and products are each at their lowest found, and apart, from runs that aren't among those timed here. Atoms count as bonded within 1.22 times the sum of their covalent radii plus 0.1 Å, and hollows of different stacking aren't told apart.", "search": "The learned potential PET-MAD began 18 scans and 40 guesses with the bonds half made, and refined the lowest, which it also tried at 24 other places. Another learned potential climbed from 32 copies of the lowest tops. DFT tried 3 of the lowest paths, and a lower one may exist. Moves between sites and conformers are taken to be faster than the step. One calculator jumped between all these structures, which is the likely cause of any warning on its trajectory's energy.", "known_errors": ["Against 15 barriers of small molecules on Ru, Rh, Ir and NiAl, derived from measurements (three are those of functionals that match molecular beams, one of them RPBE), the mean absolute error was 0.41 eV (46% of the mean size) in rev-vdW-DF2, 0.50 (55%) in r²SCAN+rVV10, 0.35 (39%) in optB88-vdW and 0.16 (18%) in RPBE. On average rev-vdW-DF2 put the 7 from the gas 0.56 eV (77%) too low, the 5 splittings on the surface 0.29 eV (31%) too low and the 3 recombinations 0.28 eV (22%) too high. In rev-vdW-DF2, 29 differences between them of over 0.2 eV (0.87 on average) were 58% off, and 86% had the right sign. So rev-vdW-DF2 missed our pass mark (0.2 eV and 25%, with differences under 50% off and 85% right in sign). RPBE met it. Trends between faces are barely tested. No measured case had a halogen, a precursor or a large ligand, or was on Mo or a silicide.", "In all 26 whole reactions that were checked against tabulated enthalpies (of metal halides, carbonyls and RuO₄), all four methods put the way from the gaseous precursor to the film too far uphill, by a mean 1.6 to 1.9 eV a molecule (47% to 57% of the mean size). Their spread doesn't show this error, and how it's shared among the steps is unknown.", "A random 162 steps were searched again on PET-MAD alone, about three times as hard and from another seed. In rev-vdW-DF2 its top was over 0.1 eV lower (about 14% of a typical barrier) in 24, and that much higher in 11. Only 10 of the lower ones were converged saddles that lead to the products, and those were at most 0.5 eV lower.", "As a test of the program alone, VASP made r²SCAN+rVV10 single points on the same structures for 1099 steps of smaller fragments without spin. Its barriers differed from our DFT code's by a mean 0.004 eV (0.6% of their mean size), and by at most 0.03."], "outcome": "The top is a saddle that was converged on DFT's forces, with a negative curvature along its mode. DFT relaxations from its two sides gave the structures before and after it. Those could stop at 0.05 eV/Å, so either may be a shelf and no true minimum.", "top_above_the_reactants_eV": {"rev-vdW-DF2": 0.18, "r²SCAN+rVV10": 0.17, "optB88-vdW": 0.23, "RPBE": -0.12, "range": "0.35 eV, 200% of their mean size (0.06 eV without RPBE)"}, "reaction_energy_eV": {"rev-vdW-DF2": -0.12, "r²SCAN+rVV10": -0.25, "optB88-vdW": 0.07, "RPBE": -0.46, "range": "0.53 eV, 236% of their mean size (0.32 eV without RPBE)", "signs": "differ"}, "rates": {"about": "By transition-state theory, at kT/h over the highest in free energy of the top and the two sides, with no tunnelling, diffusion or count of equivalent paths. Where two fragments meet, a constant is per site, and is to be multiplied by both coverages. The adsorbate's atoms vibrate harmonically on a rigid slab, with imaginary modes and those under 50 cm⁻¹ raised to that, which understates the entropy of what is loosely bound.", "°C": [200, 300, 400], "forward": {"rev-vdW-DF2_zero_point_change_to_the_top_eV": -0.01, "rev-vdW-DF2_prefactor_over_the_top_at_300_°C_per_s": "1.3e+13", "log10_rate_constant_per_s": {"rev-vdW-DF2": [11.3, 11.7, 11.9], "r²SCAN+rVV10": [11.4, 11.7, 12.0], "optB88-vdW": [10.7, 11.2, 11.5], "RPBE": [13.0, 13.1, 13.1], "range": [2.3, 1.9, 1.6], "range_without_RPBE": [0.7, 0.5, 0.5]}}, "backward": {"rev-vdW-DF2_zero_point_change_to_the_top_eV": 0.04, "rev-vdW-DF2_prefactor_over_the_top_at_300_°C_per_s": "7.2e+12", "log10_rate_constant_per_s": {"rev-vdW-DF2": [9.3, 9.9, 10.4], "r²SCAN+rVV10": [8.0, 8.9, 9.5], "optB88-vdW": [10.8, 11.2, 11.5], "RPBE": [7.3, 8.4, 9.1], "range": [3.5, 2.8, 2.4], "range_without_RPBE": [2.8, 2.3, 2.0]}}}, "in_rev-vdW-DF2": {"apart": {"Al(Me-amd)(C2H5)*": "Al to 2 Al and 2 Ru; N to 1 Ru", "Al(Me-amd)*": "Al to 2 Al and 2 Ru", "C2H5*": "C to 1 Al and 2 Ru; H to 1 Ru (×2); C to 1 Ru"}, "along_the_path": {"before": {"eV_against_the_top_on_the_structures_mesh": -0.07, "parting_Al1–C2_Å": 2.17, "bonded": "Al to 2 Al and 2 Ru; C to 1 Ru"}, "top": {"eV_against_the_top_on_the_structures_mesh": 0.0, "parting_Al1–C2_Å": 2.49, "bonded": "Al to 2 Al and 2 Ru; C to 1 Ru"}, "after": {"eV_against_the_top_on_the_structures_mesh": -0.2, "parting_Al1–C2_Å": 3.06, "bonded": "Al to 2 Al and 2 Ru; C to 2 Ru; H to 1 Ru"}}, "at_the_top": {"bonds_to_the_slab_Å": {"Al1–Ru(s)": [2.43, 2.54], "Al1–Al(s)": [2.84, 2.99], "C2–Ru(s)": [2.27]}, "own_bonds_Å": {"Al1–C2": 2.49, "C2–C5": 1.54, "Al1–N13": 1.93, "C9–N13": 1.45, "Al1–C14": 2.34, "N13–C14": 1.34, "C14–C15": 1.49, "Al1–N19": 1.95, "C14–N19": 1.34, "N19–C20": 1.45}, "bader_charge_e": 0.77, "bader_charges_e": {"Al1": 2.04, "C2": -0.33, "C5": 0.02, "C9": 0.36, "N13": -1.36, "C14": 0.97, "C15": 0.01, "N19": -1.35, "C20": 0.35}, "work_function_eV": {"clean": 4.91, "with_it": 3.54}, "d_band_centre_of_the_bonded_atoms_when_clean_eV": -0.83, "largest_move_of_a_slab_atom_Å": 0.25, "wavenumbers_cm-1": "132i 28 37 53 69 75 82 100 109 114 137 141 162 184 217 229 241 265 288 331 376 505 553 560 579 586 798 877 935 944 968 1006 1060 1081 1101 1123 1137 1147 1187 1243 1345 1359 1370 1378 1401 1414 1414 1425 1434 1437 1439 1440 1446 1493 1503 2649 2854 2884 2888 2892 2935 2938 2941 2942 2981 2988 2991 3015 3051", "structure_Å": "Al1 0.00 0.00 2.00; C2 -1.18 -2.17 2.30; H3 -2.05 -2.85 2.11; H4 -1.64 -1.43 2.98; C5 -0.14 -2.99 3.08; H6 0.79 -2.43 3.28; H7 0.17 -3.90 2.53; H8 -0.55 -3.32 4.05; C9 2.56 -0.16 3.90; H10 3.20 0.74 3.82; H11 2.63 -0.55 4.93; H12 2.98 -0.92 3.23; N13 1.19 0.09 3.51; C14 0.41 1.04 4.06; C15 0.83 1.95 5.16; H16 -0.03 2.29 5.75; H17 1.56 1.47 5.82; H18 1.31 2.84 4.72; N19 -0.76 1.11 3.41; C20 -1.74 2.15 3.62; H21 -1.34 3.16 3.39; H22 -2.59 1.98 2.95; H23 -2.12 2.16 4.66; Al(s) 1.78 -1.30 -0.02; Al(s) -1.62 1.09 -0.06; Ru(s) 0.98 1.19 -0.02; Ru(s) -0.81 -1.41 0.20"}}, "notes": ["In RPBE the top lies below the reactants or the products, so the barrier is only the rise to the higher of those."], "run_times": ["a search for a fragment's poses with the learned potential PET-MAD (87 atoms): 721 s on 16 vCPUs (AMD EPYC).", "a search for a step's saddles with the learned potential PET-MAD (87 atoms): 1,552 s on 16 vCPUs (AMD EPYC).", "rev-vdW-DF2 search for a saddle and its ends in our DFT code, with the learned potential PET-MAD choosing the steps, 2 runs (87 atoms): 535 to 782 s each on 16 vCPUs (Intel Xeon).", "rev-vdW-DF2 relaxation of a slab in our DFT code (64 atoms): 22 s on 16 vCPUs (AMD EPYC).", "rev-vdW-DF2 single point on a slab in our DFT code, with a search for lower electronic states, 3 runs (64 to 87 atoms): 15 to 615 s each on 16 vCPUs (AMD EPYC, Intel Xeon).", "r²SCAN+rVV10 single point on a slab in our DFT code, with a search for lower electronic states, 2 runs (64 to 87 atoms): 128 to 202 s each on 16 vCPUs (AMD EPYC, Intel Xeon).", "optB88-vdW single point on a slab in our DFT code, with a search for lower electronic states, 2 runs (64 to 87 atoms): 29 to 85 s each on 16 vCPUs (AMD EPYC, Intel Xeon).", "RPBE single point on a slab in our DFT code, with a search for lower electronic states, 2 runs (64 to 87 atoms): 24 s each on 16 vCPUs (AMD EPYC).", "searches for saddles and their ends with a learned potential, and not DFT (87 atoms): 27 s on one shared H100.", "rev-vdW-DF2 force constants of an adsorbate by finite differences in our DFT code, 4 runs (87 atoms): 591 to 921 s each on 16 vCPUs (Intel Xeon)."]}